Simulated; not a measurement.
{"series": "In through openings in monolayer h-BN", "what_changes": "the opening", "about": "These values are gathered from the members' own records, and the series may have further members that aren't given here. A pair of members is compared in the methods that have both. The methods disagree on it if two put it in opposite orders, each by more than any stated margin, and it's otherwise too close to tell if one is within that margin. Signs are counted likewise. A percentage is null where the mean size is within the margin. Agreement between methods doesn't show that they're right.", "quantities": [{"quantity": "the barrier for one neutral atom to pass through, from where it lands on the upper face (0 where it falls into the opening; a low one can hide a deep trap, as it leaves out the energy to get away), in eV", "methods_and_checks": ["Plane-wave PAW DFT in our DFT code, on a neutral, free-standing sheet. r²SCAN+rVV10 (in TaS₂ and NbS₂, rev-vdW-DF2) relaxed the minima and paths, which the learned potential PET-MAD-S 1.6 proposed, and the other functionals are single points at its structures. The barriers are unchecked, as we found no measured one for a metal's passage through a known opening. Against related measurements, mostly on supported sheets or bulk crystals, r²SCAN+rVV10 missed two of our marks. Taking a top under the free atom's energy plus 0.3 eV as passable, it gave 4 of 5 reported outcomes (3 of them inferred with DFT's help), but not the only one that was blocked, Au at bilayer silica. For K on graphene it gave a binding 46% (0.46 eV) stronger, and a height just over 7% lower, than those on graphite, against marks of 25% and 7%. It met our marks on 6 bond lengths in graphene's holes (1.2% off on average; 4 are EXAFS fits of N-doped carbon powders) and on adatoms' sites and magnetism (5 of 6 right, but not Co's site). The search can miss a lower path or minimum. A second one, with other random starts and twice the effort, moved 5 of 58 random cases' barriers by over 0.1 eV: one down by 0.4 eV (53%), and four up by 8 to 14%. Another learned potential led DFT to a barrier over 0.1 eV lower in 2 of 27 (by 4 to 5%), and to such a deeper minimum in 1 of 28 (by 7% of its binding). Cells about twice as large moved 10 barriers by 0.05 eV on average (1.5% of their mean, but 45% of the smallest), and their binding energies by up to 7%, though the cases that depend most on the k-mesh weren't among them. In 4 cases VASP, on the same structures, differed by up to 0.02 eV in the barrier (at most 8%) and up to 0.13 eV in the binding energy (29% of that one)."], "members": [{"member": "a 21.8° tilt boundary of pentagons and heptagons, with B–B bonds", "r²SCAN+rVV10": 6.92, "HSE06+rVV10": 7.02, "rev-vdW-DF2": 6.95, "RPBE": 6.83}, {"member": "a 21.8° tilt boundary of pentagons and heptagons, with N–N bonds", "note": "On the way from below the atom meets a trap, out of which it has to climb about 4.1 eV in r²SCAN+rVV10, more than the barrier from that side.", "r²SCAN+rVV10": 4.08, "HSE06+rVV10": 4.06, "rev-vdW-DF2": 4.42, "RPBE": 4.46}, {"member": "no defect", "r²SCAN+rVV10": 9.01, "HSE06+rVV10": 9.28, "rev-vdW-DF2": 8.98, "RPBE": 8.74}, {"member": "a single B vacancy", "note": "In r²SCAN+rVV10 the opening holds the atom 5.6 eV more tightly than the perfect sheet does, so getting away costs more than passing.", "r²SCAN+rVV10": 1.19, "HSE06+rVV10": 1.13, "rev-vdW-DF2": 1.35, "RPBE": 1.46}, {"member": "a single B vacancy whose 3 rim atoms are replaced by O", "r²SCAN+rVV10": 4.86, "HSE06+rVV10": 4.99, "rev-vdW-DF2": 4.88, "RPBE": 4.92}, {"member": "a single N vacancy", "r²SCAN+rVV10": 5.03, "HSE06+rVV10": 5.16, "rev-vdW-DF2": 5.27, "RPBE": 5.47}, {"member": "a divacancy", "note": "In r²SCAN+rVV10 the opening holds the atom 4.8 eV more tightly than the perfect sheet does, so getting away costs more than passing.", "r²SCAN+rVV10": 0.43, "HSE06+rVV10": 0.39, "rev-vdW-DF2": 0.51, "RPBE": 0.66}, {"member": "a four-atom hole (one B and its three neighbours)", "r²SCAN+rVV10": 2.7, "HSE06+rVV10": 2.78, "rev-vdW-DF2": 3.04, "RPBE": 3.31}, {"member": "a four-atom hole (one N and its three neighbours)", "note": "From above the atom relaxes as far as it does from below, so no barrier was found on the way in. What holds it back is the depth of its minimum. In r²SCAN+rVV10 the opening holds the atom 6.0 eV more tightly than the perfect sheet does, so getting away costs more than passing.", "r²SCAN+rVV10": 0.0}, {"member": "a four-atom hole (one N and its three neighbours) whose 6 rim atoms are replaced by O", "r²SCAN+rVV10": 0.85, "HSE06+rVV10": 0.89, "rev-vdW-DF2": 0.97, "RPBE": 1.51}, {"member": "a four-atom hole (one N and its three neighbours) whose 6 rim atoms each carry one H", "r²SCAN+rVV10": 1.63, "HSE06+rVV10": 1.72, "rev-vdW-DF2": 1.66, "RPBE": 1.85}, {"member": "a six-atom hole (one ring)", "note": "From above the atom relaxes as far as it does from below, so no barrier was found on the way in. What holds it back is the depth of its minimum. In r²SCAN+rVV10 the opening holds the atom 4.0 eV more tightly than the perfect sheet does, so getting away costs more than passing.", "r²SCAN+rVV10": 0.0}, {"member": "a six-atom hole (one ring) whose 6 rim atoms each carry one H", "r²SCAN+rVV10": 1.42, "HSE06+rVV10": 1.54, "rev-vdW-DF2": 1.42, "RPBE": 1.43}], "agreement": {"margin": 0.1, "all methods": {"on_each_member's_sign": {"agree": 11, "disagree": 0}, "on_each_pair's_order": {"agree": 52, "disagree": 0, "too_close_to_tell": 3}}, "HSE06+rVV10 against r²SCAN+rVV10": {"on_each_member's_sign": {"agree": 11, "disagree": 0}, "on_each_pair's_order": {"agree": 55, "disagree": 0}, "mean_difference": 0.0764, "mean_absolute_difference_as_percent_of_the_mean_size": 2.8, "mean_absolute_difference_in_changes_between_members_as_percent_of_their_mean_size": 3.4}, "rev-vdW-DF2 against r²SCAN+rVV10": {"on_each_member's_sign": {"agree": 11, "disagree": 0}, "on_each_pair's_order": {"agree": 54, "disagree": 0, "too_close_to_tell": 1}, "mean_difference": 0.121, "mean_absolute_difference_as_percent_of_the_mean_size": 3.6, "mean_absolute_difference_in_changes_between_members_as_percent_of_their_mean_size": 4.8}, "RPBE against r²SCAN+rVV10": {"on_each_member's_sign": {"agree": 11, "disagree": 0}, "on_each_pair's_order": {"agree": 52, "disagree": 0, "too_close_to_tell": 3}, "mean_difference": 0.229, "mean_absolute_difference_as_percent_of_the_mean_size": 8.5, "mean_absolute_difference_in_changes_between_members_as_percent_of_their_mean_size": 10.7}}}, {"quantity": "the atom's binding energy in the deepest minimum that was found at the opening with the sheet's atoms in their places, from the free atom (positive where it binds), in eV", "methods_and_checks": ["Plane-wave PAW DFT in our DFT code, on a neutral, free-standing sheet. r²SCAN+rVV10 (in TaS₂ and NbS₂, rev-vdW-DF2) relaxed the minima and paths, which the learned potential PET-MAD-S 1.6 proposed, and the other functionals are single points at its structures. The barriers are unchecked, as we found no measured one for a metal's passage through a known opening. Against related measurements, mostly on supported sheets or bulk crystals, r²SCAN+rVV10 missed two of our marks. Taking a top under the free atom's energy plus 0.3 eV as passable, it gave 4 of 5 reported outcomes (3 of them inferred with DFT's help), but not the only one that was blocked, Au at bilayer silica. For K on graphene it gave a binding 46% (0.46 eV) stronger, and a height just over 7% lower, than those on graphite, against marks of 25% and 7%. It met our marks on 6 bond lengths in graphene's holes (1.2% off on average; 4 are EXAFS fits of N-doped carbon powders) and on adatoms' sites and magnetism (5 of 6 right, but not Co's site). The search can miss a lower path or minimum. A second one, with other random starts and twice the effort, moved 5 of 58 random cases' barriers by over 0.1 eV: one down by 0.4 eV (53%), and four up by 8 to 14%. Another learned potential led DFT to a barrier over 0.1 eV lower in 2 of 27 (by 4 to 5%), and to such a deeper minimum in 1 of 28 (by 7% of its binding). Cells about twice as large moved 10 barriers by 0.05 eV on average (1.5% of their mean, but 45% of the smallest), and their binding energies by up to 7%, though the cases that depend most on the k-mesh weren't among them. In 4 cases VASP, on the same structures, differed by up to 0.02 eV in the barrier (at most 8%) and up to 0.13 eV in the binding energy (29% of that one)."], "members": [{"member": "a 21.8° tilt boundary of pentagons and heptagons, with B–B bonds", "r²SCAN+rVV10": 0.78, "HSE06+rVV10": 0.73, "rev-vdW-DF2": 0.75, "RPBE": 0.3}, {"member": "a 21.8° tilt boundary of pentagons and heptagons, with N–N bonds", "r²SCAN+rVV10": 0.69, "HSE06+rVV10": 0.31, "rev-vdW-DF2": 0.57, "RPBE": 0.3}, {"member": "no defect", "r²SCAN+rVV10": 0.32, "HSE06+rVV10": 0.3, "rev-vdW-DF2": 0.29, "RPBE": -0.1}, {"member": "a single B vacancy", "r²SCAN+rVV10": 5.9, "HSE06+rVV10": 6.24, "rev-vdW-DF2": 5.81, "RPBE": 5.18}, {"member": "a single B vacancy whose 3 rim atoms are replaced by O", "r²SCAN+rVV10": 0.49, "HSE06+rVV10": 0.43, "rev-vdW-DF2": 0.42, "RPBE": -0.07}, {"member": "a single N vacancy", "r²SCAN+rVV10": 1.76, "HSE06+rVV10": 1.84, "rev-vdW-DF2": 1.84, "RPBE": 1.41}, {"member": "a divacancy", "r²SCAN+rVV10": 5.09, "HSE06+rVV10": 5.2, "rev-vdW-DF2": 4.64, "RPBE": 3.96}, {"member": "a four-atom hole (one B and its three neighbours)", "r²SCAN+rVV10": 1.19, "HSE06+rVV10": 1.1, "rev-vdW-DF2": 1.1, "RPBE": 0.6}, {"member": "a four-atom hole (one N and its three neighbours)", "r²SCAN+rVV10": 6.32, "HSE06+rVV10": 6.03, "rev-vdW-DF2": 4.87, "RPBE": 4.07}, {"member": "a four-atom hole (one N and its three neighbours) whose 6 rim atoms are replaced by O", "r²SCAN+rVV10": 0.47, "HSE06+rVV10": 0.43, "rev-vdW-DF2": 0.43, "RPBE": 0.0}, {"member": "a four-atom hole (one N and its three neighbours) whose 6 rim atoms each carry one H", "r²SCAN+rVV10": 0.48, "HSE06+rVV10": 0.45, "rev-vdW-DF2": 0.41, "RPBE": -0.06}, {"member": "a six-atom hole (one ring)", "r²SCAN+rVV10": 4.28, "HSE06+rVV10": 4.23, "rev-vdW-DF2": 4.09, "RPBE": 3.5}, {"member": "a six-atom hole (one ring) whose 6 rim atoms each carry one H", "r²SCAN+rVV10": 0.53, "HSE06+rVV10": 0.48, "rev-vdW-DF2": 0.5, "RPBE": 0.05}], "agreement": {"margin": 0.1, "all methods": {"on_each_member's_sign": {"agree": 8, "disagree": 0, "too_close_to_tell": 5}, "on_each_pair's_order": {"agree": 62, "disagree": 5, "too_close_to_tell": 11}}, "HSE06+rVV10 against r²SCAN+rVV10": {"on_each_member's_sign": {"agree": 13, "disagree": 0}, "on_each_pair's_order": {"agree": 65, "disagree": 5, "too_close_to_tell": 8}, "mean_difference": -0.0408, "mean_absolute_difference_as_percent_of_the_mean_size": 5.6, "mean_absolute_difference_in_changes_between_members_as_percent_of_their_mean_size": 7.5}, "rev-vdW-DF2 against r²SCAN+rVV10": {"on_each_member's_sign": {"agree": 13, "disagree": 0}, "on_each_pair's_order": {"agree": 69, "disagree": 1, "too_close_to_tell": 8}, "mean_difference": -0.198, "mean_absolute_difference_as_percent_of_the_mean_size": 9.7, "mean_absolute_difference_in_changes_between_members_as_percent_of_their_mean_size": 12.8}, "RPBE against r²SCAN+rVV10": {"on_each_member's_sign": {"agree": 8, "disagree": 0, "too_close_to_tell": 5}, "on_each_pair's_order": {"agree": 67, "disagree": 1, "too_close_to_tell": 10}, "mean_difference": -0.705, "mean_absolute_difference_as_percent_of_the_mean_size": 32.4, "mean_absolute_difference_in_changes_between_members_as_percent_of_their_mean_size": 18.3}}}]}